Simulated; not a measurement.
{"material": "amorphous Ge₁₇As₁₀Te₇₃", "nominal_atomic_percent": {"As": 10.0, "Ge": 17.0, "Te": 73.0}, "how_its_cells_were_made": "A learned potential (a NEP) cooled 6 melts of about 100 atoms (starting temperature 1200 K) at 0.7 K/ps, under 0.3 GPa, and another, PET-MAD, annealed them. VASP, in r²SCAN+rVV10 without spin, then relaxed each glass's atoms and volume at 0 K. The melts were cooled under a load, which was chosen to bring six trial glasses near their measured densities. So fast a quench leaves more disorder than a real glass has, and the composition may really crystallise or unmix.", "cell": "Number 6 of 6. One cell's values scatter about the glass's.", "atoms_in_the_cell": {"As": 10, "Ge": 17, "Te": 73}, "structure": {"method": "A learned potential's quench, last relaxed in r²SCAN+rVV10 by our DFT code.", "cubic_cell_side_angstrom": 15.144, "positions_angstrom": {"As": [[12.49, 4.28, 13.86], [2.99, 1.6, 4.83], [2.68, 9.55, 9.56], [11.31, 13.86, 5.03], [13.2, 12.25, 5.54], [11.17, 7.58, 14.97], [2.61, 11.65, 8.14], [11.52, 6.83, 4.19], [12.29, 8.85, 7.28], [13.49, 6.31, 2.74]], "Ge": [[12.06, 9.83, 11.09], [3.16, 2.87, 1.38], [7.38, 1.05, 10.27], [4.57, 6.55, 13.35], [10.52, 14.42, 0.84], [0.36, 2.28, 13.41], [5.27, 6.24, 2.11], [10.83, 12.55, 12.72], [8.97, 14.22, 7.98], [5.49, 6.34, 8.63], [2.28, 5.15, 5.36], [2.34, 3.61, 8.6], [10.25, 3.86, 11.06], [9.2, 10.39, 8.96], [6.71, 6.31, 5.59], [13.57, 2.29, 9.75], [1.17, 0.27, 8.16]], "Te": [[4.92, 14.73, 2.9], [13.92, 2.75, 0.33], [12.99, 6.31, 6.32], [5.06, 11.53, 4.67], [14.72, 2.2, 7.4], [12.81, 7.31, 10.81], [0.9, 6.16, 8.63], [11.35, 3.34, 8.81], [5.23, 11.45, 7.39], [11.92, 10.04, 4.94], [11.17, 2.24, 12.89], [9.25, 8.23, 1.55], [13.33, 15.02, 10.85], [6.09, 8.55, 9.93], [11.37, 14.97, 7.38], [0.67, 2.78, 4.38], [12.54, 11.78, 14.78], [1.38, 1.05, 1.98], [14.94, 3.85, 11.37], [10.64, 12.23, 2.27], [5.61, 1.84, 1.32], [0.63, 14.87, 12.81], [9.86, 8.02, 7.71], [1.69, 9.17, 2.66], [2.56, 12.32, 0.22], [7.69, 3.55, 11.03], [2.73, 3.27, 13.95], [5.96, 10.28, 13.89], [13.44, 8.3, 1.03], [7.26, 14.01, 4.31], [2.62, 10.83, 11.87], [7.55, 5.04, 7.7], [5.29, 12.16, 0.73], [8.75, 1.18, 4.3], [5.66, 0.65, 12.17], [0.15, 8.87, 9.11], [4.79, 13.43, 11.07], [2.82, 1.28, 9.85], [14.28, 12.65, 3.2], [4.35, 4.6, 10.27], [9.36, 1.5, 1.63], [4.1, 3.29, 6.5], [8.84, 13.77, 14.11], [12.91, 0.51, 3.87], [11.75, 11.36, 8.99], [13.0, 14.64, 15.04], [2.64, 6.44, 11.49], [6.61, 4.57, 3.68], [2.76, 5.24, 2.57], [8.59, 10.81, 0.72], [1.32, 8.97, 13.47], [7.87, 8.57, 5.01], [1.01, 10.29, 6.49], [0.0, 7.51, 4.56], [5.92, 4.92, 15.0], [8.61, 11.96, 6.75], [10.12, 4.59, 4.23], [3.48, 8.16, 15.1], [10.34, 6.37, 11.79], [2.46, 14.5, 6.1], [9.31, 14.46, 10.56], [10.94, 5.09, 0.7], [14.01, 11.08, 12.36], [1.71, 11.64, 3.95], [9.9, 9.99, 12.5], [2.84, 15.0, 14.64], [6.93, 11.81, 11.75], [12.14, 2.89, 5.15], [14.87, 13.47, 9.1], [6.85, 0.62, 7.73], [6.88, 7.22, 12.2], [5.49, 8.86, 3.44], [4.31, 7.2, 6.4]]}}, "density": {"method": "The volume that VASP's r²SCAN+rVV10 gave after the learned potential's quench.", "known_error": "It was about 4% under the measured density in 32 chalcogenide glasses and films.", "g_per_cm3": 5.4}, "thermal_conductivity": {"method": "Calculated by the harmonic theory of Allen and Feldman, in r²SCAN+rVV10 without spin, by our plane-wave PAW DFT code. That relaxed the cell's atoms again at its volume, to 0.003 eV/Å, and found its force constants by perturbation theory, at 300 eV and Γ. They were interpolated to 4×4×4 wavevectors, with the long-ranged forces of the Born charges. A mode's diffusivity sums its couplings to the others by the heat flux, and we gave that sum's delta function a Gaussian's standard deviation of 0.27 meV, which is four spacings of the lower half of the modes. The modes have Bose–Einstein statistics, and the structure is frozen at every temperature. Anharmonicity, the long free paths of sound waves, any electrons' heat and a film's interfaces are left out.", "known_error": "It usually reads low, and it failed its check on changes. For about 35 chalcogenide glasses and films at room temperature, it gave a median of about 0.75 of the measured value, and 0.6 to 1.15 for eight in ten. Most bulk selenides read about 0.7, as did Ge₂Sb₂Te₅, the best-measured film, while one laboratory's films and two Te-rich glasses mostly read high. It followed the changes among bulk Ge–Ga–Se glasses, but among like tellurides it did worse than assuming none. Other temperatures are unchecked, and many such glasses soften or crystallise below 600 K.", "at_300_k_w_per_m_k": 0.125, "along_x_y_and_z_at_300_k_w_per_m_k": [0.116, 0.123, 0.136], "by_temperature_w_per_m_k": {"100 K": 0.118, "150 K": 0.122, "200 K": 0.124, "250 K": 0.124, "300 K": 0.125, "400 K": 0.125, "500 K": 0.125, "600 K": 0.125}}, "dielectric_response": {"method": "Perturbation theory in r²SCAN+rVV10 by our DFT code, on one shifted k-point, with the ions' part from the harmonic modes at Γ. One soft mode can dominate that part in a cell.", "known_error": "These weren't checked against measurements, and defect levels in a quenched cell's gap can inflate them. In 99 chalcogenide cells the electronic constant was a median 6% above that of a method in VASP, and the static one 9%. In this cell, the program warned that the k-points may be too few for this response.", "electronic_dielectric_constant": 17.3, "static_dielectric_constant": 32.8, "mean_born_charges_e": {"As": 1.21, "Ge": 2.1, "Te": -0.66}}, "run_times": ["r²SCAN+rVV10 relaxation, perturbation theory with a field and Allen–Feldman sums in our DFT code (100 atoms): 3,264 s on 16 vCPUs (AMD EPYC)."]}